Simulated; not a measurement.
{"formula": "SrLu2O4", "space_group": "Fd-3m", "property": "band gap under pressure", "method": {"name": "r²SCAN, from cells of slightly less and more volume with the shape and atoms relaxed, at 0 K", "program": "dft", "known_error": "In our tests of r²SCAN on nine mostly stiff crystals without moments, the gap's dE/d ln V was on average 1.0 eV from the measured one and its dE/dP 7 meV per GPa, though a soft crystal's error per GPa can be many times that."}, "notes": ["The remaining notes are on the crystal's structure and ground state.", "The gap in r²SCAN is typically 20 to 30% too narrow, by our tests."], "caution": "The crystal's structure or ground state is in some doubt; see the notes after the results.", "values": {"gap_slope_with_pressure_meV_per_GPa": 23.5, "gap_slope_with_log_volume_eV": -2.94, "least_direct_gap_slope_with_log_volume_eV": -2.84, "hydrostatic_bulk_modulus_GPa": 125}, "structure": {"origin_choice": 2, "cell": {"a": 9.608}, "sites": [["Sr", "8a", 0.125, 0.125, 0.125], ["Lu", "16d", 0.5, 0.5, 0.5], ["O", "32e", 0.2677, 0.2677, 0.2677]], "relaxed_in": "r²SCAN", "starting_structure": "a calculated one from the Alexandria database"}, "ground_state": {"method": "r²SCAN", "program": "dft", "energy_above_hull_meV_per_atom": 39, "band_gap_eV": 3.76, "magnetic_order": "none"}, "notes_on_the_results": {"notes": ["With 2% less and more volume (steps of 0.02 in ln V), and the shape and atoms relaxed, the pressure changes by +2.61 and −2.40 GPa, which is a bulk modulus of 125 GPa.", "The r²SCAN gap changes by +58 meV when squeezed and by −60 meV when stretched, so dE/d ln V is −2.94 eV and dE/dP is 23.5 meV per GPa.", "The least direct gap changes by +55 meV when squeezed and by −58 meV when stretched, so its dE/d ln V is −2.84 eV and its dE/dP is 22.6 meV per GPa.", "The remaining notes are on the crystal's structure and ground state.", "The crystal lies 39 meV per atom above another structure of this formula, one from the Materials Project in space group Pnma."]}, "run_times": {"this_property": ["r²SCAN relaxation in a fixed cell, 3 runs (14 atoms, 6×6×6 k-mesh): from 6 s (1 step) to 13 s (3 steps) on 16 vCPUs (AMD EPYC), summing to 32 s.", "r²SCAN single point with band energies, 3 runs (14 atoms, 4×4×4 k-mesh, bands at 22 k-points): 13 to 15 s each on 4 vCPUs (AMD EPYC), summing to 43 s.", "Together these used 11 vCPU-minutes."]}}